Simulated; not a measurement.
{"formula": "Li2PaUO6", "space_group": "R-3", "property": "Bader charges", "method": {"name": "r²SCAN, with Bader's analysis of the density", "program": "our DFT code", "known_error": "In our tests on over 100 crystals, our DFT code's and VASP's mean charges of an element differed by 0.01 e in the median, and by about 0.3 e at most, in perchlorates, where our DFT code's match a calculation with all the electrons."}, "notes": ["A Bader charge is not an oxidation state: in a salt it's usually smaller, and in an alloy it also counts how the atoms share the space.", "Our own script averages the atoms' charges, and gives any maximum of the density on a bond between two like atoms of a non-metal or metalloid to those atoms.", "The values leave out spin–orbit coupling.", "The remaining notes are on the crystal's structure and ground state.", "Few compounds of Pa have been made, so a missing competing phase is likelier than usual.", "A partly filled 5f shell has several states in r²SCAN, and a calculation can end in one that is up to 0.1 eV per atom above the lowest, with another gap and another ranking of the magnetic orders.", "The ground state's moments on uranium are the spins alone, without the orbital moments that spin–orbit coupling brings. The real moments on uranium, and their order, may be quite different, or they may vanish.", "r²SCAN puts the filled 5f levels of uranium too high and the empty ones too low, so the real gap may be much wider than r²SCAN's, as it was by 1.5 to 2 eV in our tests of three dioxides.", "With spin–orbit coupling a gap in r²SCAN is usually too narrow, so it needn't be nearer the real one than the gap without.", "r²SCAN can choose the wrong magnetic order, or give one to a crystal that really has none."], "caution": "The crystal's structure or ground state is in some doubt; see the notes after the results.", "structure": {"cell": {"a": 5.429, "c": 15.277}, "sites": [["Li", "6c", 0, 0, 0.2273], ["Pa", "3a", 0, 0, 0], ["U", "3b", 0, 0, 0.5], ["O", "18f", 0.0045, 0.3554, 0.7533]], "relaxed_in": "r²SCAN", "starting_structure": "a calculated one from the Alexandria database"}, "values": {"mean_charges_e": {"Li": 0.9, "Pa": 3.0, "U": 2.83, "O": -1.27}, "mean_basin_volumes_Å3": {"Li": 3.3, "Pa": 15.8, "U": 15.4, "O": 15.4}}, "ground_state": {"method": "r²SCAN", "program": "our DFT code", "energy_above_hull_meV_per_atom": 22, "magnetic_order": "ferromagnetic", "kind_of_order_is_decided_in_this_method": false}, "notes_on_the_results": {"notes": ["The remaining notes are on the crystal's structure and ground state.", "The magnetic order is undecided, since the lowest states are too close to rank with confidence.", "The gap depends on the order: in r²SCAN and on the same k-points, another state, with opposed spins and no net moment, has a gap that is 0.09 eV wider."]}, "run_times": {"this_property": ["Our DFT code, r²SCAN single point with Bader charges (10 atoms, 392 k-points, spin-polarised): 28 s on 16 vCPUs (Intel Xeon)."]}}